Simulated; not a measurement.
{"formula": "YTe3", "space_group": "Cmcm", "property": "relaxed structure and ground state", "method": {"name": "r²SCAN+D4", "program": "dft", "in_general": "The crystal is relaxed with density functional theory in a plane-wave PAW code, using r²SCAN+D4, with spin. That is r²SCAN, a meta-GGA functional, with the D4 correction for dispersion forces. DFT starts from a learned potential's guess (PET-MAD or PET-OMat) where that lies near the starting structure, and from the starting structure too where the guess goes far. A few collinear magnetic orders are tried wherever a moment survives, and the relaxation keeps the starting symmetry unless such an order lowers it. All this is at 0 K, for perfectly ordered crystals, without zero-point energy, spin–orbit coupling or a Hubbard U. D4 adds an attraction between pairs of atoms, whose strength goes by their elements, their numbers of neighbours and their estimated charges, and a term for triples. For many elements the pairs' strength can change abruptly with the number of neighbours, which put steps of up to 40 meV per atom in the energies of their measured crystals as we scaled the cells. Such steps turned up with Be, Na, Mg, K, Ca, Cr, Mn, Fe, Co, Ni, Rb, Sr, Tc, Ru, Pd, In, Sn, Cs, Ba, Eu, Re, Os, Tl and Pb, though seldom with some of them. Smaller ones, of up to about 7 meV per atom, also turned up with some of the other elements, most often Mo and W."}, "structure": {"cell": {"a": 4.276, "b": 25.888, "c": 4.364}, "sites": [["Y", "4c", 0, 0.1706, 0.25], ["Te", "4c", 0, 0.294, 0.25], ["Te", "4c", 0, 0.5735, 0.25], ["Te", "4c", 0, 0.9264, 0.25]], "relaxed_in": "r²SCAN+D4", "starting_structure": "a calculated one from the Materials Project", "before_relaxation": {"space_group": "Cmcm", "cell": {"a": 4.337, "b": 26.363, "c": 4.338}, "sites": [["Y", "4c", 0, 0.1716, 0.25], ["Te", "4c", 0, 0.2932, 0.25], ["Te", "4c", 0, 0.5756, 0.25], ["Te", "4c", 0, 0.9244, 0.25]]}}, "values": {"volume_Å3_per_atom": 30.19, "density_g_per_cm3": 6.49, "formation_energy_eV_per_atom": -1.076, "band_gap_eV": 0.0, "magnetic_order": "none"}, "notes_on_the_results": {"notes": ["Relaxed YTe₃: space group Cmcm, 8 atoms in the primitive cell, 30.19 Å³ per atom, 6.49 g/cm³", "Neighbours: Y has 9 Te (5 at 3.19, 2 at 3.30 and 2 at 3.33 Å). Te1 has 5 Y at 3.19 Å. Te2 has 4 Te at 3.05 Å and 2 Y at 3.30 Å. Te3 has 4 Te at 3.05 Å and 2 Y at 3.33 Å.", "The strongest bonds, judged by their lengths, form layers, and the shortest contact between those is Te–Te at 4.37 Å.", "Formation energy: −1.076 eV per atom, from hcp Y (space group P6_3/mmc, ferromagnetic in r²SCAN+D4, unlike the real metal; the moments lower it by about 40 meV per atom) and trigonal Te (space group P3_121).", "Magnetism: no moments. No lower state came from starting with parallel spins.", "Band gap (r²SCAN+D4): none, so it is a metal. The density of states at the Fermi level, averaged over about 0.1 eV, is 0.20 per eV per atom."]}, "run_times": {"this_calculation": ["r²SCAN+D4 single point, 4 runs (8 atoms): from 6 s (160 k-points, light settings) to 17 s (160 k-points, spin-polarised, light settings) on 4 vCPUs (Intel Xeon 6975P-C), summing to 44 s.", "r²SCAN+D4 relaxation, 2 runs (8 atoms): 19 s (144 k-points, 7 steps) and 85 s (480 k-points, 8 steps) on 4 vCPUs (Intel Xeon).", "r²SCAN+D4 single point with band energies (8 atoms, 243 k-points, bands at 177 k-points): 44 s on 4 vCPUs (Intel Xeon Platinum 8124M).", "Together these used 13 vCPU-minutes."]}}